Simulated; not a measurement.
{"formula": "TlBaMnCl5", "space_group": "C2/c", "property": "effective masses", "method": {"name": "r²SCAN+U+rVV10 without spin–orbit coupling or phonons, as the bare bands' conductivity masses, averaged over each edge's carriers at 300 K", "program": "The DFT code and BoltzTraP2 26.3.1"}, "notes": ["A carrier's mass is the harmonic mean over directions.", "The distance to the next band is the least at one k-point, among the states within 0.1 eV of the edge.", "Spin–orbit coupling on its heavy atoms can change the masses markedly.", "The moments are held in their order, which a real crystal may have lost at 300 K. Another order, even of nearly the same energy, can halve or double a heavy mass.", "Values are capped at 50 mₑ. A heavier mass is only rough, and the interpolation's noise can make it far too light.", "These masses can depend strongly on the U, and with the same U two codes differed by a quarter in one of our tests. Real carriers in such a crystal may hop as small polarons, which are left out.", "Coordinates of k are in the reciprocal axes of the conventional cell.", "The remaining notes are on the crystal's structure and ground state.", "In our tests on five chlorides and bromides, the gap in r²SCAN with a U was up to 1.5 eV too narrow.", "With spin–orbit coupling a gap in r²SCAN+U+rVV10 is usually too narrow, so it needn't be nearer the real one than the gap without.", "r²SCAN+U+rVV10 can choose the wrong magnetic order, or give one to a crystal that really has none."], "caution": "Some of these results are doubtful; see the notes after them.", "structure": {"cell": {"a": 8.999, "b": 12.685, "c": 9.956, "beta": 109.08}, "sites": [["Tl", "4e", 0, 0.3605, 0.25], ["Ba", "4a", 0, 0, 0], ["Mn", "4e", 0, 0.6808, 0.25], ["Cl", "4e", 0, 0.1244, 0.25], ["Cl", "8f", 0.1435, 0.2052, 0.6486], ["Cl", "8f", 0.1559, 0.4243, 0.9429]], "relaxed_in": "r²SCAN+U+rVV10 (U = 1.7 eV on Mn)", "starting_structure": "a calculated one from the Alexandria database"}, "values": {"electron_mass_mₑ": 2.2, "electron_masses_by_direction_mₑ": {"normal to the ab plane": 1.4, "along a": 1.9, "along b": 6.2}, "electron_density_of_states_mass_mₑ": 3.7, "effective_density_of_conduction_states_at_300_K_per_cm3": 1.8e+20, "conduction_bottom_at": "near k = (0.32, 0, −0.37)", "distance_to_the_next_conduction_band_of_its_spin_eV": 0.06, "hole_mass_mₑ": 4.8, "hole_masses_by_direction_mₑ": {"along a": 1.7, "along b": 49, "normal to the ab plane": "over 50"}, "hole_density_of_states_mass_mₑ": 9.7, "effective_density_of_valence_states_at_300_K_per_cm3": 7.6e+20, "valence_top_at": "near k = (0.54, 0, 0.17)", "distance_to_the_next_valence_band_of_its_spin_eV": 0.23}, "ground_state": {"method": "r²SCAN+U+rVV10", "program": "dft", "energy_above_hull_meV_per_atom": 138, "magnetic_order": "antiferromagnetic", "kind_of_order_is_decided_in_this_method": false}, "notes_on_the_results": {"notes": ["Holes, whose edge lies at a point near k = (0.54, 0, 0.17): 1.66 mₑ along a, 49.2 along b and 670 normal to the ab plane, with a harmonic mean of 4.80. Their density-of-states mass, with all bands and valleys, is 9.68 mₑ. At the edge's own wavevector, the next band of its spin lies 0.36 eV lower. Among the states within 0.1 eV of the edge, that vertical distance falls to about 0.23 eV.", "The remaining notes are on the crystal's structure and ground state.", "The magnetic order is undecided, since the lowest states are too close to rank with confidence.", "The gap depends on the order: in r²SCAN+U+rVV10 and on the same k-points, another state, with a net moment of 5.0 μB per formula unit, has a gap that is 0.06 eV narrower."], "on_the_method": {"known_error": "We have no test on magnets or on bands as narrow as its holes', whose masses depend strongly on the functional and the U, and whose real carriers often hop as small polarons."}}, "run_times": {"this_property": ["r²SCAN+U+rVV10 single point with band energies, 6 runs (16 atoms, 84 k-points, spin-polarised): from 43 s (bands at 2 k-points) to 4.9 min (bands at 320 k-points) on 16 vCPUs (Intel Xeon), summing to 17 min.", "BoltzTraP2, band interpolation and Boltzmann transport (16 atoms, 20 bands, 494 irreducible k-points): 6 s on 4 vCPUs (Intel Xeon).", "Together these used 4.5 vCPU-hours."]}}